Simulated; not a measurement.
{"formula": "Sb2Te", "space_group": "P-3m1", "property": "Seebeck coefficient against doping and temperature", "of": {"carriers": "electrons"}, "method": {"name": "Boltzmann equation at a constant relaxation time, on HSE06's bands with spin–orbit coupling, as our own script fitted them to its levels and r²SCAN's", "program": "The DFT code and BoltzTraP2 26.3.1", "known_error": "In our tests on five undoped semimetals at 300 K, it had the wrong sign in two, and missed the measured coefficients by 8 to 79 μV/K, while it gave another, Fe₂VAl, a false gap of about 1 eV. In our tests on 16 doped crystals with gaps under 1 eV in r²SCAN, it missed 66 measured coefficients by 20 μV/K in the median, and nine in ten by under 70."}, "notes": ["BoltzTraP2 interpolated the bands from 632 k-points that symmetry leaves distinct, and misses further points near the edges by about 24 meV.", "Each mass is that of one parabolic band with as many electrons and the same conductivity or Seebeck coefficient. Those are of the electrons alone, and count the undoped crystal's own among them.", "The values without an axis are for grains of all orientations side by side.", "While one sign of carrier conducts, the coefficient depends on how the relaxation time changes with energy, and not on its length. The second set of values has scattering in proportion to the density of states, which in doped crystals missed measurements by more, nearly always falling short, and sometimes had the wrong sign.", "The highest power factor is sought among the dopings of 10¹⁷ to 10²¹ per cm³ that give the coefficient the carriers' own sign, and leave the Fermi level within 0.5 eV of the gap.", "Doping only moves the Fermi level in the static crystal's bands, which is crude at 10²¹ per cm³. Phonon drag and polarons are left out, and whether the crystal can be so doped or so heated isn't calculated."], "caution": "Some of these results are doubtful; see the notes after them.", "values": {"seebeck_coefficient_microvolt_per_K": null}, "structure": {"cell": {"a": 4.31, "c": 17.788}, "sites": [["Sb", "2c", 0, 0, 0.3489], ["Sb", "2d", "1/3", "2/3", 0.11], ["Sb", "2d", "1/3", "2/3", 0.4344], ["Te", "1a", 0, 0, 0], ["Te", "2d", "1/3", "2/3", 0.7948]], "relaxed_in": "r²SCAN+rVV10", "starting_structure": "a calculated one from the Materials Project"}, "ground_state": {"method": "r²SCAN+rVV10", "program": "dft", "energy_above_hull_meV_per_atom": 5, "magnetic_order": "none"}, "notes_on_the_results": {"notes": ["The interpolation misses further points near the edges by about 24 meV, which is more than our check allows. So the figures are only a guide, and aren't counted as this crystal's values.", "The bands are r²SCAN's, corrected by a fit to HSE06's own levels at 46 k-points. Near the edges the fit misses a point that is left out of it by about 17 meV, on average.", "The bands have a gap of 0.05 eV, against a gap of 0.02 eV in r²SCAN with spin–orbit coupling. A narrow gap or an overlap can change much with the method, and these results with it. HSE06 was made self-consistent on a thin k-mesh, which can widen a narrow gap by about 0.05 eV.", "Within 0.3 eV of their bottom, the conduction bands have minima at L (3 valleys), at A (one valley, 0.05 eV higher), at a point near k = (0.04, 0.04, 0) (6 valleys, 0.09 eV higher), at a point near k = (0.14, 0, 0.04) (6 valleys, 0.13 eV higher) and further off at other points. Here k is in the reciprocal axes of the conventional cell. Near the conduction band's bottom the fit misses one of HSE06's own levels by 55 meV, so a valley there may be only the fit's, and the electrons' masses and coefficients may be well off. Valleys with a barrier of under 15 meV between them count as one.", "If the real crystal has a gap, even HSE06 may leave it too narrow or closed, since the structure was relaxed without one, which can move the bonds that set it.", "The undoped crystal's own electrons and holes change the coefficient by 10 μV/K or more up to 10¹⁹ per cm³ at 300 K, up to 10²⁰ at 600 K and up to 10²⁰ at 900 K, and the second set's often at heavier doping and lower temperature too. Those values, of which some even have their sign reversed, hang on the gap, and on giving electrons and holes the same relaxation time.", "The undoped values hang on the gap, and the coefficient above all on the assumption that electrons and holes have the same relaxation time. At 900 K the two sets disagree even in its sign, so the bands alone don't settle it.", "The remaining notes are on the crystal's structure and ground state.", "The ground state's bands, in r²SCAN+rVV10, touch or overlap only slightly, and that functional can close a real gap."]}, "run_times": {"this_property": ["r²SCAN single point, 2 runs (9 atoms): 5 s (36 k-points) and 13 s (225 k-points) on 4 vCPUs (AMD EPYC).", "r²SCAN single point with band energies, 3 runs (9 atoms, 98 k-points): from 16 s (bands at 35 k-points) to 24 s (bands at 64 k-points) on 4 vCPUs (AMD EPYC), summing to 64 s.", "r²SCAN single point with band energies (9 atoms, 98 k-points, bands at 311 k-points): 36 s on 16 vCPUs (AMD EPYC).", "r²SCAN+SOC single point with band energies, 12 runs (9 atoms, 98 k-points): from 37 s (bands at 8 k-points) to 3.2 min (bands at 85 k-points) on 16 vCPUs (AMD EPYC), summing to 24 min.", "Gaussian-process model of a hybrid's correction to the bands, 4 runs: 2 to 3 s each on 4 vCPUs (AMD EPYC), summing to 11 s.", "HSE06+SOC single point with band energies, 3 runs (9 atoms, 16 k-points, light settings): from 12 min to 17 min (both of those: bands at 12 k-points) on 16 vCPUs, summing to 45 min.", "BoltzTraP2, band interpolation and Boltzmann transport (9 atoms, 11 bands, 632 irreducible k-points): 28 s on 4 vCPUs (AMD EPYC).", "BoltzTraP2, band interpolation and search for valleys (9 atoms, 11 bands, 632 irreducible k-points): 23 s on 4 vCPUs (AMD EPYC).", "Together these used 19 vCPU-hours."]}}